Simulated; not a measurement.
{"formula": "In5Ga2Bi5", "space_group": "C2/m", "property": "Bader charges", "method": {"name": "r²SCAN+rVV10, with Bader's analysis of the density", "program": "our DFT code", "known_error": "In our tests on over 100 crystals, our DFT code's and VASP's mean charges of an element differed by 0.01 e in the median, and by about 0.3 e at most, in perchlorates, where our DFT code's match a calculation with all the electrons."}, "notes": ["Sites are numbered by element in the order of the structure's list, and are given only where an element's atoms differ by 0.05 e or more.", "A Bader charge is not an oxidation state: in a salt it's usually smaller, and in an alloy it also counts how the atoms share the space.", "Our own script averages the atoms' charges, and gives any maximum of the density on a bond between two like atoms of a non-metal or metalloid to those atoms.", "Electrons between the atoms, as in an electride, count as an atom's unless the density has a maximum there.", "The values leave out spin–orbit coupling."], "caution": "The crystal's structure or ground state is in some doubt; see the notes after the results.", "structure": {"cell": {"a": 9.268, "b": 5.696, "c": 12.965, "beta": 91.61}, "sites": [["In", "2a", 0, 0, 0], ["In", "4i", 0.1684, 0, 0.7949], ["In", "4i", 0.1626, 0, 0.5502], ["Ga", "4i", 0.4584, 0, 0.7301], ["Bi", "2d", 0, 0.5, 0.5], ["Bi", "4i", 0.1412, 0, 0.2967], ["Bi", "4i", 0.3439, 0, 0.0947]], "relaxed_in": "r²SCAN+rVV10", "starting_structure": "a calculated one from the Alexandria database"}, "values": {"mean_charges_e": {"In": 0.18, "Ga": 0.05, "Bi": -0.2}, "charges_of_unlike_sites_e": {"In1": 0.23, "In2": 0.17, "In3": 0.18, "Bi1": -0.26, "Bi2": -0.15, "Bi3": -0.22}, "mean_basin_volumes_Å3": {"In": 26.2, "Ga": 21.8, "Bi": 33.5}}, "ground_state": {"method": "r²SCAN+rVV10", "program": "our DFT code", "energy_above_hull_meV_per_atom": 122, "magnetic_order": "none"}, "notes_on_the_results": {"notes": ["The remaining notes are on the crystal's structure and ground state.", "Started from a learned potential's guess instead, DFT relaxes the crystal into another form, with space group C2/m and 28.53 Å³ per atom, which is 21 meV per atom lower, and which the energy above the hull doesn't count."]}, "run_times": {"this_property": ["Our DFT code, r²SCAN+rVV10 single point with Bader charges (12 atoms, 288 k-points): 13 s on 16 vCPUs (AMD EPYC)."]}}